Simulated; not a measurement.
{"title": "HF splitting its H–F bond, from starts over Zn and S, on bare zinc-blende ZnS(110)", "sort": "an etchant's dissociation", "process": "chemical etching, by neutral molecules or atoms in a vacuum, with no ions, light or solvent", "equation": "the surface + HF(g) → F (on 1 Zn) + H (on 1 S), with the surface's Zn49–S60 parted", "notation": "A star marks an atom that is bound to the rest of the solid, a dot a dangling bond, and (g) one molecule or atom in the gas.", "surface": "bare zinc-blende ZnS(110).", "molecules": ["HF, hydrogen fluoride"], "series": [{"series": "A molecule parts over two of the surface's atoms (the proton's relay: none; the surface: bare zinc-blende ZnS(110); the atoms to which its halves are drawn: Zn and S)", "what_changes": "the etchant", "here": "HF"}, {"series": "A molecule parts over two of the surface's atoms (the etchant: HF; the proton's relay: none; the atoms to which its halves are drawn: a cation and S)", "what_changes": "the surface and its site", "here": "bare zinc-blende ZnS(110); Zn and S"}, {"series": "A molecule parts over two of the surface's atoms (the etchant: HF; the proton's relay: none; the surface: bare zinc-blende ZnS(110); the atoms to which its halves are drawn: Zn and S; the earlier steps' gas: HF)", "what_changes": "the number of earlier steps on that atom", "here": "0"}], "method": {"slab": "The slab was cut from the bulk crystal, with 5 atomic layers and a bare, relaxed back. The lowest 2 are held. For this record DFT relaxed all but the 24 held atoms of the slab's 60 (Zn₃₀S₃₀), in a periodic cell of 11.39 by 10.74 Å at 90° (1.22 nm²) that is 22.5 Å high.", "dft": "Plane-wave PAW DFT, with a cutoff of 570 eV (around which the plane waves fade out), a 2×2 mesh of k-points shifted from Γ by 0.5 and 0.5 of a step, Gaussian smearing of 0.01 eV and a dipole correction. Each gas is one molecule in a box, at the same cutoff. Structures were converged on r²SCAN+rVV10's own forces, to 0.03 eV/Å unless a doubt says otherwise, by our optimiser, in which a learned potential only chooses the next point. Each energy is then a single point with a search for lower electronic states, magnetic ones included. The values in HSE06-D3(BJ), rev-vdW-DF2, RPBE and ωB97M-V are such single points on r²SCAN+rVV10's structures, and not those methods' own minima or saddles. RPBE has no dispersion term, so can put a state that dispersion binds, as it does a large adsorbed molecule, far too high.", "search": "Paths were searched with the potential PET-MAD (PET-MAD-S 1.6, learned from r²SCAN without spin), with D3(BJ) added. From 4 choices of reacting atoms it relaxed 98 poses with the bonds half made, tried to climb from 5 of them to saddles, and drove the bonds from 10 other starts, and found 12 paths, repeats included. The choices were of these sorts: over two bonded atoms; over two atoms that aren't bonded. 3 of the lowest paths were then tried in DFT. The record gives one that runs downhill from the gas if there is one, and otherwise the lowest, preferring those without side reactions. Each saddle has a negative curvature in DFT, and was followed down on both sides. A lower path, or another reaction altogether, may exist. Any barrier between the gas and the path's start wasn't searched for in DFT. Beside those counts, a second search from 24 new starts, with another learned potential, offered DFT one further path.", "zero_point_terms": "They are harmonic, from the vibrations of 8 atoms at and around the reacting bonds, with all the others held.", "warnings": "The optimiser's points go through the program's interface for dynamics, which can warn of a trajectory's energy whenever the search jumps to an unrelated structure. A real change of electronic state at a given structure shows against its single point, and is then listed as a doubt."}, "known_errors": ["This sort of step hasn't been checked against measurements. Where 17 saddles from the same search were set against experiments, mostly for small molecules on silicon and metals, r²SCAN+rVV10's energy from the gas was off by 0.38 eV on average (70% of their mean size), and too low in 16.", "In a random 44 steps with a whole barrier, a harder search from another seed moved that by a mean 0.04 eV (3%), and lowered no highest saddle by over 0.05 eV, but in two it found only a barrier 0.3 or 0.5 eV (5 or 48%) higher. Of eight with a partial or stray path, it lowered one by 1.05 eV (75% of those barriers' mean). Of 11 with no barrier, it gave a saddle in one. ", "Energies are electronic ones, extrapolated to no smearing, with no zero-point, thermal or entropy terms and no spin–orbit coupling. They hold for this slab and coverage, and the slab's size wasn't varied for this case."], "reacting_bonds": {"mechanism_searched": "The molecule's F is drawn towards Zn, but may end elsewhere. Its H is drawn towards S, but may end elsewhere.", "site_and_mechanism": "over two bonded atoms", "bonds_to_break": ["F61–H62"], "pairs_that_the_search_drew_together": ["Zn49–F61", "S60–H62"]}, "outcome": "One saddle was found on the path. The path's end is barely a minimum, and would hardly last.", "values": [{"quantity": "barrier", "definition": "The energy of the saddle less that of the adsorbed complex. The path itself starts 0.27 eV above the latter, and no barrier between those two was calculated.", "eV": {"r²SCAN+rVV10": 0.9, "HSE06-D3(BJ)": 0.99, "rev-vdW-DF2": 0.85, "RPBE": 0.85, "ωB97M-V": 1.04}, "agreement": "The slab's 4 methods with dispersion span 0.19 eV, or 21% of r²SCAN+rVV10's value.", "zero_point_term_to_add_eV": {"r²SCAN+rVV10": -0.09}}, {"quantity": "saddle's energy from the gas", "definition": "The energy of the saddle less that of the reactants apart. It's negative where the saddle lies below the gas's level.", "eV": {"r²SCAN+rVV10": 0.27, "HSE06-D3(BJ)": 0.44, "rev-vdW-DF2": 0.33, "RPBE": 0.61, "ωB97M-V": 0.46}, "agreement": "The slab's 4 methods with dispersion agree on the sign, and span 0.19 eV, or 70% of r²SCAN+rVV10's value. RPBE, without dispersion, has the same sign as r²SCAN+rVV10.", "zero_point_term_to_add_eV": {"r²SCAN+rVV10": -0.04}}, {"quantity": "reverse barrier", "definition": "The energy of the saddle less that of the path's end.", "eV": {"r²SCAN+rVV10": 0.0, "HSE06-D3(BJ)": 0.01, "rev-vdW-DF2": 0.01, "RPBE": 0.01, "ωB97M-V": 0.03}, "agreement": "The slab's 4 methods with dispersion span 0.03 eV.", "zero_point_term_to_add_eV": {"r²SCAN+rVV10": -0.03}}, {"quantity": "adsorption energy", "definition": "The energy of the adsorbed complex less that of the reactants apart. It's negative where the gas binds, before it reacts. Only places near the reacting sites were searched.", "eV": {"r²SCAN+rVV10": -0.64, "HSE06-D3(BJ)": -0.55, "rev-vdW-DF2": -0.52, "RPBE": -0.23, "ωB97M-V": -0.58}, "agreement": "The slab's 4 methods with dispersion agree on the sign, and span 0.12 eV, or 19% of r²SCAN+rVV10's value. RPBE, without dispersion, has the same sign as r²SCAN+rVV10.", "zero_point_term_to_add_eV": {"r²SCAN+rVV10": 0.06}}, {"quantity": "reaction energy", "definition": "The energy of the path's end less that of the reactants apart. It's negative where the step releases energy. The product is the minimum in which this path ends, and may not be the lowest.", "eV": {"r²SCAN+rVV10": 0.26, "HSE06-D3(BJ)": 0.44, "rev-vdW-DF2": 0.32, "RPBE": 0.61, "ωB97M-V": 0.43}, "agreement": "The slab's 4 methods with dispersion agree on the sign, and span 0.18 eV, or 69% of r²SCAN+rVV10's value. RPBE, without dispersion, has the same sign as r²SCAN+rVV10.", "zero_point_term_to_add_eV": {"r²SCAN+rVV10": -0.01}}, {"quantity": "reaction energy to the lowest product found", "definition": "The energy of the same bond's splitting, to the lowest product of a separate search over sites and conformers, which a learned potential proposed and DFT relaxed. No path to that product was calculated. This case's series take this value. Its route or site: over two bonded atoms. In it Zn49 is bonded to F61, S60, S43 and S56; S56 is bonded to H62, Zn51, Zn39 and Zn49; F61 is bonded to Zn49; H62 is bonded to S56.", "eV": {"r²SCAN+rVV10": 0.12, "HSE06-D3(BJ)": 0.26, "rev-vdW-DF2": 0.17, "RPBE": 0.44, "ωB97M-V": 0.19}, "agreement": "The slab's 4 methods with dispersion agree on the sign, and span 0.14 eV, or 117% of r²SCAN+rVV10's value. RPBE, without dispersion, has the same sign as r²SCAN+rVV10."}], "rate_constants": {"about": "log₁₀ of rates in s⁻¹ over one saddle at one site, by harmonic transition-state theory. Each takes its method's energies, and r²SCAN+rVV10's quantum vibrations of the atoms that the zero-point terms cover, with those under 50 cm⁻¹ raised to that. The spread is that of the methods with dispersion. It isn't the whole error, since tunnelling, other paths, anharmonic motion and the other atoms' entropy are left out. None is given where a barrier is too low for the theory, or from a molecule that the method binds by under 3kT. They haven't been checked against measurements, and aren't rates of growth or etching.", "tables": [{"of": "From the gas over the saddle. It's for a free site and an ideal gas at 1 Torr, and holds while adsorbed molecules mostly desorb again. None is given where they would mostly fill the site.", "rates": [{"celsius": 25, "log10_per_second": {"r²SCAN+rVV10": null, "HSE06-D3(BJ)": -3.6, "rev-vdW-DF2": -1.7, "RPBE": -6.6, "ωB97M-V": -3.9}}, {"celsius": 250, "log10_per_second": {"r²SCAN+rVV10": 0.8, "HSE06-D3(BJ)": -0.9, "rev-vdW-DF2": 0.2, "RPBE": -2.5, "ωB97M-V": -1.0}, "spread_in_decades": 1.8}, {"celsius": 600, "log10_per_second": {"r²SCAN+rVV10": 1.7, "HSE06-D3(BJ)": 0.7, "rev-vdW-DF2": 1.3, "RPBE": -0.3, "ωB97M-V": 0.6}, "spread_in_decades": 1.1}]}, {"of": "From the adsorbed complex over the saddle. The molecule can desorb instead, so this doesn't rank gases by how readily they react.", "rates": [{"celsius": 25, "log10_per_second": {"r²SCAN+rVV10": -1.1, "HSE06-D3(BJ)": -2.7, "rev-vdW-DF2": -0.2, "RPBE": -0.2, "ωB97M-V": -3.4}, "spread_in_decades": 3.2}, {"celsius": 250, "log10_per_second": {"r²SCAN+rVV10": 4.8, "HSE06-D3(BJ)": 3.9, "rev-vdW-DF2": 5.3, "RPBE": 5.3, "ωB97M-V": 3.5}, "spread_in_decades": 1.8}, {"celsius": 600, "log10_per_second": {"r²SCAN+rVV10": 7.9, "HSE06-D3(BJ)": 7.4, "rev-vdW-DF2": 8.2, "RPBE": null, "ωB97M-V": 7.1}, "spread_in_decades": 1.1}]}]}, "states": {"about": "All of these are r²SCAN+rVV10's, unless a key names another method. An atom's number is its place in the cell, and a bonded neighbour is any atom within about 1.3 times the sum of the covalent radii, which at a saddle can be a mere contact. Energies count from the surface before the step, with any arriving gas far away. An imaginary wavenumber is from DFT's curvature along a direction that the optimiser's model gave, so its size is a lower limit. Stiff vibrations are the harmonic ones above 1300 cm⁻¹, of the atoms around the reacting bonds alone. A slab's gap and edges are those of the whole thin slab at its k-points, surface states and underside included, so they aren't the material's own. Those points omit Γ, so they can overstate even the slab's gap, and serve only to compare states. Where a molecule has no bound empty level, its LUMO is a state of its box. The dipole is the whole cell's, and is positive where its positive end is on top.", "in_order": [{"state": "the surface before the step", "is": "a minimum", "bonded_neighbours_Å": {"Zn49": "S56 2.25, S60 2.25, S43 2.27", "S60": "Zn49 2.25, Zn53 2.25, Zn37 2.31"}, "bader_charges_e": {"Zn49": 0.93, "S60": -0.91}, "gap_eV": {"r²SCAN+rVV10": 3.61, "HSE06-D3(BJ)": 4.31}, "band_edges_from_the_vacuum_eV": {"r²SCAN+rVV10": {"highest_filled": -6.5, "lowest_empty": -2.9}, "HSE06-D3(BJ)": {"highest_filled": -6.94, "lowest_empty": -2.63}}, "dipole_e_Å": 0.0}, {"state": "the arriving gas", "is": "a molecule of HF", "lengths_Å": {"F61–H62": 0.92}, "stiff_vibrations_per_cm": [4095], "bonded_neighbours_Å": {"F61": "H62 0.92", "H62": "F61 0.92"}, "bader_charges_e": {"F61": -0.72, "H62": 0.72}, "homo_lumo_gap_eV": {"r²SCAN+rVV10": 9.73, "HSE06-D3(BJ)": 10.74}}, {"state": "the adsorbed complex", "is": "a minimum off the path, the lowest that was found with the gas whole, which may lie at another site", "energy_eV": -0.64, "lengths_Å": {"F61–H62": 0.96, "F61–Zn49": 2.25, "H62–S55": 2.13}, "stiff_vibrations_per_cm": [3258], "bonded_neighbours_Å": {"Zn49": "F61 2.25, S56 2.27, S60 2.28, S43 2.30", "S55": "Zn50 2.26, Zn52 2.28, Zn40 2.34", "F61": "H62 0.96, Zn49 2.25", "H62": "F61 0.96"}, "bader_charges_e": {"Zn49": 1.02, "S55": -0.96, "F61": -0.76, "H62": 0.71, "sum over the atoms from the gas": -0.05}, "gap_eV": {"r²SCAN+rVV10": 3.6, "HSE06-D3(BJ)": 4.3}, "dipole_e_Å": -0.02}, {"state": "the path's start", "is": "a minimum", "energy_eV": -0.37, "lengths_Å": {"F61–H62": 0.93, "Zn49–F61": 2.29, "S60–H62": 2.57}}, {"state": "the saddle", "is": "a saddle", "energy_eV": 0.27, "lengths_Å": {"F61–H62": 1.35, "Zn49–F61": 1.88, "S60–H62": 1.48}, "imaginary_wavenumber_per_cm": 117, "stiff_vibrations_per_cm": [1335], "bonded_neighbours_Å": {"Zn49": "F61 1.88, S56 2.20, S43 2.24", "S60": "H62 1.48, Zn53 2.25, Zn37 2.32", "F61": "Zn49 1.88", "H62": "S60 1.48"}, "bader_charges_e": {"Zn49": 1.07, "S60": -0.79, "F61": -0.72, "H62": 0.38, "sum over the atoms from the gas": -0.35}, "gap_eV": {"r²SCAN+rVV10": 3.62, "HSE06-D3(BJ)": 4.32}, "dipole_e_Å": -0.19, "other_bonds_since_the_reactants": "Zn49–S60 parted"}, {"state": "the path's end", "is": "a minimum", "energy_eV": 0.26, "lengths_Å": {"F61–H62": 1.48, "Zn49–F61": 1.85, "S60–H62": 1.42}, "stiff_vibrations_per_cm": [1805], "bonded_neighbours_Å": {"Zn49": "F61 1.85, S56 2.20, S43 2.24", "S60": "H62 1.42, Zn53 2.26, Zn37 2.32", "F61": "Zn49 1.85", "H62": "S60 1.42"}, "bader_charges_e": {"Zn49": 1.07, "S60": -0.7, "F61": -0.73, "H62": 0.29, "sum over the atoms from the gas": -0.45}, "gap_eV": {"r²SCAN+rVV10": 3.61, "HSE06-D3(BJ)": 4.32}, "dipole_e_Å": -0.2, "other_bonds_since_the_reactants": "Zn49–S60 parted"}]}, "structures": {"about": "Positions in Å of the reacting groups and the atoms that hold them, with the vacuum along +z. The minima and saddles are r²SCAN+rVV10's. The slab is periodic in its plane, so two bonded atoms may be printed a cell apart.", "the path's start": "Zn37 1.91 8.07 11.90; S43 3.80 12.09 11.82; Zn49 3.83 10.46 13.40; Zn53 -0.01 10.37 13.29; S56 5.70 9.29 13.86; S60 1.90 9.32 13.85; F61 3.47 11.55 15.38; H62 2.73 11.03 15.58", "the saddle": "Zn37 1.93 8.11 11.91; S43 3.81 12.14 11.75; Zn49 4.23 10.86 13.53; Zn53 -0.13 10.31 13.34; S56 5.69 9.26 13.88; S60 1.60 9.03 14.01; F61 3.03 11.29 14.91; H62 2.34 10.20 14.52", "the path's end": "Zn37 1.92 8.09 11.90; S43 3.81 12.14 11.74; Zn49 4.24 10.91 13.57; Zn53 -0.14 10.31 13.34; S56 5.68 9.28 13.88; S60 1.55 8.98 14.02; F61 3.02 11.33 14.89; H62 2.32 10.09 14.45"}, "run_times": ["search for the step's paths with the learned potential PET-MAD and D3(BJ) (62 atoms): 371 s on 16 vCPUs (AMD EPYC).", "starts for a second search with the learned potential PET-MAD and D3(BJ) (62 atoms): 93 s on 8 vCPUs (Intel Xeon).", "searches for saddles and their ends with a learned potential, and not DFT (62 atoms): 8 s on one shared H100.", "single points on a second search's paths with the learned potential PET-MAD and D3(BJ) (62 atoms): 17 s on 4 vCPUs (Intel Xeon).", "r²SCAN+rVV10 relaxation, with the learned potential PET-MAD choosing the steps, 6 runs (60 to 62 atoms): 84 to 398 s each on 16 vCPUs (AMD EPYC, Intel Xeon).", "r²SCAN+rVV10 single point, with a search for lower electronic states, 9 runs (60 to 62 atoms): 77 to 239 s each on 16 vCPUs (AMD EPYC, Intel Xeon).", "r²SCAN+rVV10 relaxation of a molecule in the DFT code, with the learned potential PET-MAD choosing the steps (2 atoms): 11 s on 8 vCPUs (AMD EPYC).", "r²SCAN+rVV10 single point of a molecule in the DFT code, with a search for lower electronic states (2 atoms): 17 s on 8 vCPUs (AMD EPYC).", "r²SCAN+rVV10 search for saddles and their ends in the DFT code, with the learned potential PET-MAD choosing the steps (62 atoms): 400 s on 16 vCPUs (AMD EPYC).", "search for the lowest product with the learned potential PET-MAD and D3(BJ) (62 atoms): 207 s on 16 vCPUs (AMD EPYC).", "rev-vdW-DF2 single point, with a search for lower electronic states, 2 runs (60 to 62 atoms): 142 to 172 s each on 16 vCPUs (Intel Xeon).", "RPBE single point, with a search for lower electronic states, 2 runs (60 to 62 atoms): 42 to 47 s each on 16 vCPUs (AMD EPYC).", "HSE06-D3(BJ) single point, with a search for lower electronic states, 2 runs (60 to 62 atoms): 17 to 19 s each on one H100.", "ωB97M-V single point, with a search for lower electronic states, 2 runs (60 to 62 atoms): 45 to 51 s each on one H100.", "rev-vdW-DF2 single point of a molecule in the DFT code, with a search for lower electronic states (2 atoms): 9 s on 8 vCPUs (AMD EPYC).", "RPBE single point of a molecule in the DFT code, with a search for lower electronic states (2 atoms): 6 s on 8 vCPUs (AMD EPYC).", "HSE06-D3(BJ) single point of a molecule in the DFT code, with a search for lower electronic states (2 atoms): 12 s on 8 vCPUs (AMD EPYC).", "ωB97M-V single point of a molecule in the DFT code, with a search for lower electronic states (2 atoms): 30 s on 8 vCPUs (AMD EPYC).", "rev-vdW-DF2 single points on 3 structures in the DFT code, with a search for lower electronic states (62 atoms): 174 s on 16 vCPUs (AMD EPYC).", "RPBE single points on 3 structures in the DFT code, with a search for lower electronic states (62 atoms): 134 s on 16 vCPUs (AMD EPYC).", "HSE06-D3(BJ) single points on 3 structures in the DFT code, with a search for lower electronic states (62 atoms): 56 s on one H100.", "ωB97M-V single points on 3 structures in the DFT code, with a search for lower electronic states (62 atoms): 134 s on one H100.", "r²SCAN+rVV10 force constants by finite differences in the DFT code, 4 runs (60 to 62 atoms): 331 to 786 s each on 16 vCPUs (AMD EPYC).", "r²SCAN+rVV10 force constants by finite differences in the DFT code (2 atoms): 25 s on 8 vCPUs (AMD EPYC)."]}